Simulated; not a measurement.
{"series": "Hf0.5Zr0.5O2 with 2n Gd on cation sites, n Ti on cation sites and n anion vacancies, in a cell of 32 formula units, stress-free", "what_changes": "the number n", "about": "These values are gathered from the members' own records, and the series may have further members that aren't given here. A pair of members is compared in the methods that have both. The methods disagree on it if two put it in opposite orders, each by more than any stated margin, and it's otherwise too close to tell if one is within that margin. Signs are counted likewise. A percentage is null where the mean size is within the margin. Agreement between methods doesn't show that they're right.", "quantities": [{"quantity": "the monoclinic (P2₁/c) phase's energy over the polar phase's, in meV per formula unit", "methods_and_checks": ["DFT, from structures that the learned potential PET-MAD proposed. Each semilocal functional has its own relaxations, and any other method is a single point on those of r²SCAN+rVV10. The nearest checks against measurements follow, for r²SCAN+rVV10. The tetragonal phase's energy over the monoclinic's at 0 K, against the heats of that change in hot HfO2 and ZrO2: 28% too high on 2 values (mark 30%); the change is 98% off. This missed our marks. Whether the dopants with which one lab found a high remanent polarisation (Y, La, Sr, Ba, Nd, Sm and Er) favour polar over monoclinic HfO2, at 6.25%, more than those with a low one (Al, Ga, In, Mg, Co and Ni): 42 of 42 pairs go the right way. This met our marks. The order within either group wasn't tested. Which way HfO2's phases move with more Y, Sr, Ba, Mg or Ce, against experiment: 5 of 6 go the right way. This met our marks. The wrong one is Mg's."], "members": [{"member": "n = 0 (Hf16Zr16O64)", "r²SCAN+rVV10": -38.9, "r²SCAN": -55.7, "PBEsol": -56.4, "LDA": -44.2, "HSE06": -65.6}, {"member": "n = 1 (Zr15Hf14Gd2TiO63)", "r²SCAN+rVV10": -31.4, "r²SCAN": -47.3, "PBEsol": -48.1, "LDA": -35.6, "HSE06": -58.1}, {"member": "n = 2 (Hf13Zr13Gd4Ti2O62)", "note": "Its own record lists a doubt. The cell that is listed as the polar phase is strongly distorted, and lies 26% of the way to the antipolar phase.", "r²SCAN": -25.1, "PBEsol": -25.2, "LDA": -9.8, "HSE06": -33.7}]}, {"quantity": "the tetragonal (P4₂/nmc) phase's energy over the polar phase's, in meV per formula unit", "methods_and_checks": ["DFT, from structures that the learned potential PET-MAD proposed. Each semilocal functional has its own relaxations, and any other method is a single point on those of r²SCAN+rVV10. The nearest checks against measurements follow, for r²SCAN+rVV10. The tetragonal phase's energy over the monoclinic's at 0 K, against the heats of that change in hot HfO2 and ZrO2: 28% too high on 2 values (mark 30%); the change is 98% off. This missed our marks. Whether the dopants with which one lab found a high remanent polarisation (Y, La, Sr, Ba, Nd, Sm and Er) favour polar over monoclinic HfO2, at 6.25%, more than those with a low one (Al, Ga, In, Mg, Co and Ni): 42 of 42 pairs go the right way. This met our marks. The order within either group wasn't tested. Which way HfO2's phases move with more Y, Sr, Ba, Mg or Ce, against experiment: 5 of 6 go the right way. This met our marks. The wrong one is Mg's."], "members": [{"member": "n = 0 (Hf16Zr16O64)", "r²SCAN+rVV10": 53.9, "r²SCAN": 56.4, "PBEsol": 50.5, "LDA": 39.2, "HSE06": 54.2}, {"member": "n = 1 (Zr15Hf14Gd2TiO63)", "r²SCAN+rVV10": 4.5, "r²SCAN": 10.1, "PBEsol": 4.3, "LDA": -10.1, "HSE06": 6.9}, {"member": "n = 2 (Hf13Zr13Gd4Ti2O62)", "note": "Its own record lists a doubt. The cell that is listed as the polar phase is strongly distorted, and lies 26% of the way to the antipolar phase. The cell that is listed as tetragonal is so only on average. It has distorted with the cell's own period, and only 67% of the Hf and Zr that could have eight bonds keep them. An undistorted tetragonal phase would lie higher.", "r²SCAN": -20.5, "PBEsol": -21.5, "LDA": -28.4, "HSE06": -24.3}]}, {"quantity": "the polar phase's gap, in eV", "methods_and_checks": ["DFT, from structures that the learned potential PET-MAD proposed. Each semilocal functional has its own relaxations, and any other method is a single point on those of r²SCAN+rVV10. The gap counts a defect's level. The nearest checks against measurements follow. The HSE06 gap, against a film of Hf0.5Zr0.5O2: 6% too high on 1 value (mark 10%). This met our marks."], "members": [{"member": "n = 0 (Hf16Zr16O64)", "r²SCAN+rVV10": 4.58, "r²SCAN": 4.58, "PBEsol": 4.03, "LDA": 4.05, "HSE06": 5.72}, {"member": "n = 1 (Zr15Hf14Gd2TiO63)", "r²SCAN+rVV10": 3.11, "r²SCAN": 3.09, "PBEsol": 2.73, "LDA": 2.76, "HSE06": 4.38}, {"member": "n = 2 (Hf13Zr13Gd4Ti2O62)", "note": "Its own record lists a doubt. The cell that is listed as the polar phase is strongly distorted, and lies 26% of the way to the antipolar phase.", "r²SCAN+rVV10": 3.38, "r²SCAN": 3.38, "PBEsol": 3.01, "LDA": 3.02, "HSE06": 4.58}], "agreement": {"margin": 0.03, "all methods": {"on_each_member's_sign": {"agree": 3, "disagree": 0}, "on_each_pair's_order": {"agree": 3, "disagree": 0}}, "r²SCAN against r²SCAN+rVV10": {"on_each_member's_sign": {"agree": 3, "disagree": 0}, "on_each_pair's_order": {"agree": 3, "disagree": 0}, "mean_difference": -0.00667, "mean_absolute_difference_as_percent_of_the_mean_size": 0.2, "mean_absolute_difference_in_changes_between_members_as_percent_of_their_mean_size": 1.4}, "PBEsol against r²SCAN+rVV10": {"on_each_member's_sign": {"agree": 3, "disagree": 0}, "on_each_pair's_order": {"agree": 3, "disagree": 0}, "mean_difference": -0.433, "mean_absolute_difference_as_percent_of_the_mean_size": 11.7, "mean_absolute_difference_in_changes_between_members_as_percent_of_their_mean_size": 12.2}, "LDA against r²SCAN+rVV10": {"on_each_member's_sign": {"agree": 3, "disagree": 0}, "on_each_pair's_order": {"agree": 3, "disagree": 0}, "mean_difference": -0.413, "mean_absolute_difference_as_percent_of_the_mean_size": 11.2, "mean_absolute_difference_in_changes_between_members_as_percent_of_their_mean_size": 12.2}, "HSE06 against r²SCAN+rVV10": {"on_each_member's_sign": {"agree": 3, "disagree": 0}, "on_each_pair's_order": {"agree": 3, "disagree": 0}, "mean_difference": 1.2, "mean_absolute_difference_as_percent_of_the_mean_size": 32.6, "mean_absolute_difference_in_changes_between_members_as_percent_of_their_mean_size": 8.8}}}, {"quantity": "the barrier to uniform reversal by the tetragonal structure, in meV per formula unit", "methods_and_checks": ["DFT, from structures that the learned potential PET-MAD proposed. Each semilocal functional has its own relaxations, and any other method is a single point on those of r²SCAN+rVV10. A barrier is its top over the starting state, so it leaves out the larger climb from any lower structure on the way. Barriers have no measured values. The nearest checks against measurements follow, for r²SCAN+rVV10. The steepest slope of a uniform reversal's energy against its polarisation, on the route where it's least, against the coercive fields along c of (111) HfO2 films with Ce, Y or Zr: 7.7 times as large on 5 values (mark 50%). This missed our marks. Films switch by nuclei and moving walls."], "members": [{"member": "n = 0 (Hf16Zr16O64)", "r²SCAN+rVV10": 62.2, "r²SCAN": 61.1, "PBEsol": 59.2, "LDA": 56.9, "HSE06": 59.4}, {"member": "n = 1 (Zr15Hf14Gd2TiO63)", "r²SCAN+rVV10": 31.7, "r²SCAN": 32.1, "PBEsol": 30.6, "LDA": 25.5, "HSE06": 32.1}, {"member": "n = 2 (Hf13Zr13Gd4Ti2O62)", "note": "No value, as the reversed state distorted past our own limits for counting it as that phase, or changed its variant."}], "agreement": {"margin": 2.0, "all methods": {"on_each_member's_sign": {"agree": 2, "disagree": 0}, "on_each_pair's_order": {"agree": 1, "disagree": 0}}, "r²SCAN against r²SCAN+rVV10": {"on_each_member's_sign": {"agree": 2, "disagree": 0}, "on_each_pair's_order": {"agree": 1, "disagree": 0}, "mean_difference": -0.35, "mean_absolute_difference_as_percent_of_the_mean_size": 1.6, "mean_absolute_difference_in_changes_between_members_as_percent_of_their_mean_size": 4.9}, "PBEsol against r²SCAN+rVV10": {"on_each_member's_sign": {"agree": 2, "disagree": 0}, "on_each_pair's_order": {"agree": 1, "disagree": 0}, "mean_difference": -2.05, "mean_absolute_difference_as_percent_of_the_mean_size": 4.4, "mean_absolute_difference_in_changes_between_members_as_percent_of_their_mean_size": 6.2}, "LDA against r²SCAN+rVV10": {"on_each_member's_sign": {"agree": 2, "disagree": 0}, "on_each_pair's_order": {"agree": 1, "disagree": 0}, "mean_difference": -5.75, "mean_absolute_difference_as_percent_of_the_mean_size": 12.2, "mean_absolute_difference_in_changes_between_members_as_percent_of_their_mean_size": 3.0}, "HSE06 against r²SCAN+rVV10": {"on_each_member's_sign": {"agree": 2, "disagree": 0}, "on_each_pair's_order": {"agree": 1, "disagree": 0}, "mean_difference": -1.2, "mean_absolute_difference_as_percent_of_the_mean_size": 3.4, "mean_absolute_difference_in_changes_between_members_as_percent_of_their_mean_size": 10.5}}}, {"quantity": "the barrier to uniform reversal across the cation planes, in meV per formula unit", "methods_and_checks": ["DFT, from structures that the learned potential PET-MAD proposed. Each semilocal functional has its own relaxations, and any other method is a single point on those of r²SCAN+rVV10. A barrier is its top over the starting state, so it leaves out the larger climb from any lower structure on the way. Barriers have no measured values. The nearest checks against measurements follow, for r²SCAN+rVV10. The steepest slope of a uniform reversal's energy against its polarisation, on the route where it's least, against the coercive fields along c of (111) HfO2 films with Ce, Y or Zr: 7.7 times as large on 5 values (mark 50%). This missed our marks. Films switch by nuclei and moving walls."], "members": [{"member": "n = 0 (Hf16Zr16O64)", "r²SCAN+rVV10": 148.2, "r²SCAN": 161.8, "PBEsol": 152.4, "LDA": 148.3, "HSE06": 181.5}, {"member": "n = 1 (Zr15Hf14Gd2TiO63)", "r²SCAN+rVV10": 137.4, "r²SCAN": 146.2, "PBEsol": 137.9, "LDA": 137.9, "HSE06": 161.7}, {"member": "n = 2 (Hf13Zr13Gd4Ti2O62)", "note": "Its own record lists a doubt. The cell that is listed as the polar phase is strongly distorted, and lies 26% of the way to the antipolar phase.", "r²SCAN": 144.5, "PBEsol": 139.0, "LDA": 147.7, "HSE06": 154.1}]}, {"quantity": "the barrier on the lowest free path found, in meV per formula unit", "methods_and_checks": ["DFT, from structures that the learned potential PET-MAD proposed. Each semilocal functional has its own relaxations, and any other method is a single point on those of r²SCAN+rVV10. A barrier is its top over the starting state, so it leaves out the larger climb from any lower structure on the way. On a free path the rows of atoms needn't reverse in step, so its barrier depends on the cell's size. The main method is r²SCAN+rVV10. The other methods have only the saddle that is highest in the main one. Barriers have no measured values. The nearest checks against measurements follow, for r²SCAN+rVV10. The steepest slope of a uniform reversal's energy against its polarisation, on the route where it's least, against the coercive fields along c of (111) HfO2 films with Ce, Y or Zr: 7.7 times as large on 5 values (mark 50%). This missed our marks. Films switch by nuclei and moving walls."], "members": [{"member": "n = 0 (Hf16Zr16O64)", "r²SCAN+rVV10": 56.8, "r²SCAN": 61.4, "PBEsol": 56.3, "LDA": 55.9}, {"member": "n = 1 (Zr15Hf14Gd2TiO63)", "r²SCAN+rVV10": 24.1, "r²SCAN": 23.9, "PBEsol": 22.8, "LDA": 18.6, "HSE06": 22.8}, {"member": "n = 2 (Hf13Zr13Gd4Ti2O62)", "note": "Not every route had a reversed state to search towards. Its own record lists a doubt. The cell that is listed as the polar phase is strongly distorted, and lies 26% of the way to the antipolar phase.", "r²SCAN": 59.0, "PBEsol": 57.6, "LDA": 64.8, "HSE06": 59.7}]}, {"quantity": "the polarisation that reverses by the tetragonal structure, in μC/cm²", "methods_and_checks": ["DFT, from structures that the learned potential PET-MAD proposed. Each semilocal functional has its own relaxations, and any other method is a single point on those of r²SCAN+rVV10. The nearest checks against measurements follow, for r²SCAN+rVV10. The polarisation by the tetragonal route, against spontaneous ones inferred from Y-doped HfO2 films: 12% off on 3 values (mark 20%). This met our marks. That polarisation, against √3 times the remanent one of (111) HfO2 films with Ce, Y or Zr: 2.1 times as large on 5 values (mark 20%); the changes are 46% off; 2 of 2 go the right way. This missed our marks. A remanent value counts only the part of a film that is polar and switches."], "members": [{"member": "n = 0 (Hf16Zr16O64)", "r²SCAN+rVV10": 53.8, "r²SCAN": 52.0, "PBEsol": 54.5, "LDA": 56.7}, {"member": "n = 1 (Zr15Hf14Gd2TiO63)", "r²SCAN+rVV10": 48.0, "r²SCAN": 46.1, "PBEsol": 48.6, "LDA": 50.3}, {"member": "n = 2 (Hf13Zr13Gd4Ti2O62)", "note": "No value, as the reversed state distorted past our own limits for counting it as that phase, or changed its variant."}], "agreement": {"margin": 0.3, "all methods": {"on_each_member's_sign": {"agree": 2, "disagree": 0}, "on_each_pair's_order": {"agree": 1, "disagree": 0}}, "r²SCAN against r²SCAN+rVV10": {"on_each_member's_sign": {"agree": 2, "disagree": 0}, "on_each_pair's_order": {"agree": 1, "disagree": 0}, "mean_difference": -1.85, "mean_absolute_difference_as_percent_of_the_mean_size": 3.6, "mean_absolute_difference_in_changes_between_members_as_percent_of_their_mean_size": 1.7}, "PBEsol against r²SCAN+rVV10": {"on_each_member's_sign": {"agree": 2, "disagree": 0}, "on_each_pair's_order": {"agree": 1, "disagree": 0}, "mean_difference": 0.65, "mean_absolute_difference_as_percent_of_the_mean_size": 1.3, "mean_absolute_difference_in_changes_between_members_as_percent_of_their_mean_size": 1.7}, "LDA against r²SCAN+rVV10": {"on_each_member's_sign": {"agree": 2, "disagree": 0}, "on_each_pair's_order": {"agree": 1, "disagree": 0}, "mean_difference": 2.6, "mean_absolute_difference_as_percent_of_the_mean_size": 5.1, "mean_absolute_difference_in_changes_between_members_as_percent_of_their_mean_size": 10.3}}}, {"quantity": "the polarisation that reverses across the cation planes, in μC/cm²", "methods_and_checks": ["DFT, from structures that the learned potential PET-MAD proposed. Each semilocal functional has its own relaxations, and any other method is a single point on those of r²SCAN+rVV10. The nearest checks against measurements follow, for r²SCAN+rVV10. The polarisation by the tetragonal route, against spontaneous ones inferred from Y-doped HfO2 films: 12% off on 3 values (mark 20%). This met our marks. That polarisation, against √3 times the remanent one of (111) HfO2 films with Ce, Y or Zr: 2.1 times as large on 5 values (mark 20%); the changes are 46% off; 2 of 2 go the right way. This missed our marks. A remanent value counts only the part of a film that is polar and switches."], "members": [{"member": "n = 0 (Hf16Zr16O64)", "r²SCAN+rVV10": 67.3, "r²SCAN": 68.5, "PBEsol": 67.0, "LDA": 66.7}, {"member": "n = 1 (Zr15Hf14Gd2TiO63)", "r²SCAN+rVV10": 67.4, "r²SCAN": 68.7, "PBEsol": 67.3, "LDA": 67.4}, {"member": "n = 2 (Hf13Zr13Gd4Ti2O62)", "note": "Its own record lists a doubt. The cell that is listed as the polar phase is strongly distorted, and lies 26% of the way to the antipolar phase.", "r²SCAN": 70.4, "LDA": 70.6}]}]}